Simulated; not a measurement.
{"title": "an adsorbed NbO taking F from the terrace, and leaving as NbOF, on Nb(110) with 4 F on the cell's terrace", "sort": "a metal adatom's uptake of a ligand, and its desorption", "process": "chemical etching, by neutral molecules or atoms in a vacuum, with no ions, light or solvent", "equation": "*NbO + *F → NbOF(g)", "notation": "A star marks an atom or group that is bound to the metal, and (g) one molecule in the gas. The adatom is written with every ligand that touches it, whether or not that also touches the terrace.", "surface": "Nb(110), with one Nb adatom as *NbO, and 4 further F on the terrace in each cell (3.3 per nm²). A learned potential relaxed 240 arrangements, and DFT 3 of the lowest that have just those ligands on the adatom, a further F near it and a whole terrace. The lowest that kept those ligands and the terrace in DFT began the search for paths. But the energies count from a form that r²SCAN+rVV10 puts about 0.29 eV lower. It came from a later check, which compared the minima that DFT had already met with any new ones that a learned potential proposed and DFT relaxed, with the further F at any distance. Another may be lower still.", "series": [{"series": "A metal's adatom takes a ligand from the terrace and desorbs (the element that it takes: F; the atoms of that element that it already has: 0; its other ligands, which are O atoms: 1; the atoms of that element on the cell's terrace: 4)", "what_changes": "the metal and its face", "here": "Nb on Nb(110)"}, {"series": "A metal's adatom takes a ligand from the terrace and desorbs (the metal and its face: Nb on Nb(110); the atoms of that element that it already has: 0; its other ligands, which are O atoms: 1; the atoms of that element on the cell's terrace: 4)", "what_changes": "the element that it takes", "here": "F"}, {"series": "A metal's adatom takes a ligand from the terrace and desorbs (the metal and its face: Nb on Nb(110); the element that it takes: F; its other ligands, which are O atoms: 1; the atoms of that element on the cell's terrace: 4)", "what_changes": "the atoms of that element that it already has", "here": 0}, {"series": "A metal's adatom takes a ligand from the terrace and desorbs (the metal and its face: Nb on Nb(110); the element that it takes: F; the atoms of that element that it already has: 0; its other ligands, which are O atoms: 1)", "what_changes": "the atoms of that element on the cell's terrace", "here": 4}], "method": {"slab": "The slab was cut from the bulk crystal, with 4 atomic layers. The lowest 2 are held at the bulk's places. For this record DFT relaxed all but the 32 held atoms of the slab's 70 (Nb₆₅OF₄), in a periodic cell of 11.41 by 11.41 Å at 109° (1.23 nm²) that is 22.5 Å high.", "dft": "Plane-wave PAW DFT, with a cutoff of 570 eV (around which the plane waves fade out), a 3×3 mesh of k-points centred on Γ, Gaussian smearing of 0.2 eV and a dipole correction. Each gas is one molecule in a box, at the same cutoff. Structures were converged on r²SCAN+rVV10's own forces, to 0.03 eV/Å unless a doubt says otherwise, by our optimiser, in which a learned potential only chooses the next point. Each energy is then a single point with a search for lower electronic states, magnetic ones included. The values in rev-vdW-DF2 and RPBE are such single points on r²SCAN+rVV10's structures, and not those methods' own minima or saddles. RPBE has no dispersion term, so can put a state that dispersion binds, as it does a large adsorbed molecule, far too high. The values on a finer k-mesh are single points on the same structures.", "search": "Paths were searched with the potential PET-MAD (PET-MAD-S 1.6, learned from r²SCAN without spin), with D3(BJ) added. From 4 choices of reacting atoms it relaxed 381 poses with the bonds half made, tried to climb from 9 of them to saddles, and drove the bonds from 40 other starts, and found 49 paths, repeats included. The choices were of these sorts: with F pulled along the terrace; with F pulled off the terrace. 5 of the lowest paths were then tried in DFT. Each saddle has a negative curvature in DFT, and was followed down on both sides. A lower path, or another reaction altogether, may exist. Beside those counts, a second search from 46 new starts, with another learned potential, offered DFT two further paths. DFT's choice at that stage came from it. A further search with the first potential set a terrace's F down all around the group, and pulled it in from 6 places where it came to rest. That gave no path, or none that looked clearly better, for DFT to follow. The path from those searches leaves out a move of over 1 Å on the terrace. So a learned potential tried 263 hops, turns and uptakes, in search of a whole route, with any minima that the terrace's symmetry or an exchange of like atoms relates taken as one. DFT sized 1 route, by a few steps of relaxation at new minima, and across the proposed modes of new saddles. The record gives the best that DFT then followed, with each saddle converged and followed down on both sides. Not every saddle's vibrations were calculated, and at those without, only a few directions were tested for a second negative curvature.", "zero_point_terms": "They are harmonic, from the vibrations of 7 atoms at and around the reacting bonds, with all the others held.", "warnings": "The optimiser's points go through the program's interface for dynamics, which can warn of a trajectory's energy whenever the search jumps to an unrelated structure. A real change of electronic state at a given structure shows against its single point, and is then listed as a doubt."}, "known_errors": ["This sort of step hasn't been checked against measurements. In a related check of 14 measured bonds of H, O, Cl and I atoms to metals, r²SCAN+rVV10 overbound by a mean 12% (28% in the four with a halogen), where RPBE erred by 5%.", "In 25 such steps whose site and path were searched again, from other seeds and harder, the barrier moved by a mean 0.09 eV (16%). It fell by 0.1 to 0.2 eV in four, and rose by 0.1 to 0.5 eV in six. ", "Energies are electronic ones, extrapolated to no smearing, with no zero-point, thermal or entropy terms and no spin–orbit coupling. They hold for this slab and coverage, and the slab's size wasn't varied for this case.", "The adatom stands for one that a step edge, an ion or earlier etching has supplied, and the cost of making it isn't included. Real metals often etch through a thicker reacted layer, or as dimers and trimers, which weren't calculated."], "doubts": ["The leaving molecule has an open shell, for which semilocal DFT without spin–orbit coupling is less sure. That bears only on the energies to the gas."], "reacting_bonds": {"mechanism_searched": "The adatom binds one more F, which may also stay bound to the terrace. The path ends at the adsorbed NbOF, if that has a minimum, and the desorption is then given only as an energy.", "bonds_to_form": ["Nb65–F67"], "bonds_free_to_break_or_stay": ["Nb60–F67", "Nb61–F67", "Nb64–F67"]}, "outcome": "Three saddles were found on the path. The step's largest rise is from the surface before the step to the products apart. At the path's end the new ligand is on 1 terrace atom.", "values": [{"quantity": "barrier", "definition": "The energy of saddle 3 less that of the surface before the step. It's the path's largest rise from a minimum to a later saddle.", "eV": {"r²SCAN+rVV10": 0.47, "rev-vdW-DF2": 0.37, "RPBE": 0.31, "r²SCAN+rVV10 on a finer k-mesh": 0.46}, "agreement": "The slab's 2 methods with dispersion span 0.10 eV, or 21% of r²SCAN+rVV10's value.", "zero_point_term_to_add_eV": {"r²SCAN+rVV10": -0.02}}, {"quantity": "reverse barrier", "definition": "The energy of saddle 3 less that of the path's end. It's the largest such rise on the way back from the path's end, from a minimum that has the new bond, and before any clearly lower one that lacks it.", "eV": {"r²SCAN+rVV10": 0.44, "rev-vdW-DF2": 0.45, "RPBE": 0.45, "r²SCAN+rVV10 on a finer k-mesh": 0.44}, "agreement": "The slab's 2 methods with dispersion span 0.01 eV, or 2% of r²SCAN+rVV10's value.", "zero_point_term_to_add_eV": {"r²SCAN+rVV10": -0.01}}, {"quantity": "largest rise", "definition": "Each method's own largest rise from one state to a later one, between the reactants and the products, among the states that it calculated. In r²SCAN+rVV10 it's from the surface before the step to the products apart.", "eV": {"r²SCAN+rVV10": 5.56, "rev-vdW-DF2": 5.23, "RPBE": 3.91, "r²SCAN+rVV10 on a finer k-mesh": 5.58}, "agreement": "The slab's 2 methods with dispersion span 0.33 eV, or 6% of r²SCAN+rVV10's value.", "zero_point_term_to_add_eV": {"r²SCAN+rVV10": -0.04}}, {"quantity": "reaction energy", "definition": "The energy of the products apart less that of the surface before the step. It's negative where the step releases energy. The surface after is the lowest of 3 relaxed forms.", "eV": {"r²SCAN+rVV10": 5.56, "rev-vdW-DF2": 5.15, "RPBE": 3.76, "r²SCAN+rVV10 on a finer k-mesh": 5.58}, "agreement": "The slab's 2 methods with dispersion agree on the sign, and span 0.41 eV, or 7% of r²SCAN+rVV10's value. RPBE, without dispersion, has the same sign as r²SCAN+rVV10.", "zero_point_term_to_add_eV": {"r²SCAN+rVV10": -0.04}}, {"quantity": "reaction energy before anything leaves", "definition": "The energy of the path's end less that of the surface before the step. The path's end may not be the adsorbed product's lowest form.", "eV": {"r²SCAN+rVV10": 0.03, "rev-vdW-DF2": -0.08, "RPBE": -0.15, "r²SCAN+rVV10 on a finer k-mesh": 0.03}, "agreement": "The slab's 2 methods with dispersion lie on both sides of zero, and span 0.11 eV.", "zero_point_term_to_add_eV": {"r²SCAN+rVV10": 0.0}}, {"quantity": "desorption energy of what leaves", "definition": "The energy of the products apart less that of the path's end. It includes the surface's relaxation afterwards, and no barrier to it was searched for. The path's end may not be the adsorbed product's lowest form.", "eV": {"r²SCAN+rVV10": 5.53, "rev-vdW-DF2": 5.23, "RPBE": 3.91, "r²SCAN+rVV10 on a finer k-mesh": 5.55}, "agreement": "The slab's 2 methods with dispersion agree on the sign, and span 0.30 eV, or 5% of r²SCAN+rVV10's value. RPBE, without dispersion, has the same sign as r²SCAN+rVV10.", "zero_point_term_to_add_eV": {"r²SCAN+rVV10": -0.04}}], "rate_constants": {"about": "log₁₀ of rates in s⁻¹ over one saddle at one site, by harmonic transition-state theory. Each takes its method's energies, and r²SCAN+rVV10's quantum vibrations of the atoms that the zero-point terms cover, with those under 50 cm⁻¹ raised to that. The spread is that of the methods with dispersion. It isn't the whole error, since tunnelling, other paths, anharmonic motion and the other atoms' entropy are left out. None is given where a barrier is too low for the theory, or from a molecule that the method binds by under 3kT. They haven't been checked against measurements, and aren't rates of growth or etching.", "tables": [{"of": "From the surface before the step over saddle 3. The products lie above this saddle, so the whole step can be far slower.", "rates": [{"celsius": 25, "log10_per_second": {"r²SCAN+rVV10": 5.0, "rev-vdW-DF2": 6.7, "RPBE": 7.8}, "spread_in_decades": 1.7}, {"celsius": 250, "log10_per_second": {"r²SCAN+rVV10": 8.4, "rev-vdW-DF2": 9.4, "RPBE": 10.0}, "spread_in_decades": 1.0}, {"celsius": 600, "log10_per_second": {"r²SCAN+rVV10": 10.2, "rev-vdW-DF2": 10.8, "RPBE": 11.2}, "spread_in_decades": 0.6}]}, {"of": "Backwards from the path's end over saddle 3.", "rates": [{"celsius": 25, "log10_per_second": {"r²SCAN+rVV10": 5.4, "rev-vdW-DF2": 5.2, "RPBE": 5.1}, "spread_in_decades": 0.2}, {"celsius": 250, "log10_per_second": {"r²SCAN+rVV10": 8.5, "rev-vdW-DF2": 8.4, "RPBE": 8.4}, "spread_in_decades": 0.1}, {"celsius": 600, "log10_per_second": {"r²SCAN+rVV10": 10.2, "rev-vdW-DF2": 10.2, "RPBE": 10.2}, "spread_in_decades": 0.0}]}]}, "notes": ["In the surface after the step the other adsorbed F atoms are in the lowest arrangement that was relaxed for this record, so the energies to the gas include their rearranging.", "A separate search found no form of the adsorbed product that lies more than 0.05 eV below the path's end in r²SCAN+rVV10."], "states": {"about": "All of these are r²SCAN+rVV10's, unless a key names another method. An atom's number is its place in the cell, and a bonded neighbour is any atom within about 1.3 times the sum of the covalent radii, which at a saddle can be a mere contact. Energies count from the surface before the step, with any arriving gas far away. An imaginary wavenumber is from DFT's curvature along a direction that the optimiser's model gave, so its size is a lower limit. Atoms' moments are Hirshfeld's. Where a molecule has no bound empty level, its LUMO is a state of its box. A d band's centre is taken from 10 eV below the Fermi level to 5 eV above. The dipole is the whole cell's, and is positive where its positive end is on top.", "in_order": [{"state": "the surface before the step", "is": "a minimum", "energy_eV": 0.0, "lengths_Å": {"Nb65–F67": 4.54, "Nb60–F67": 2.2, "Nb61–F67": 3.84, "Nb64–F67": 4.49}, "bonded_neighbours_Å": {"Nb60": "F67 2.20, F69 2.21, 10 Nb at 2.75 to 3.31", "Nb61": "10 Nb at 2.64 to 3.43", "Nb64": "F68 2.20, 10 Nb at 2.75 to 3.33", "Nb65": "O66 2.00, Nb49 2.42, Nb53 2.64, Nb52 2.98, Nb54 3.56", "F67": "Nb60 2.20, Nb57 2.23, Nb56 2.25"}, "bader_charges_e": {"Nb60": 0.46, "Nb61": -0.12, "Nb64": 0.2, "Nb65": 0.42, "F67": -0.78}, "work_function_eV": 4.12, "d_band_centres_from_the_fermi_level_eV": {"Nb60": 0.64, "Nb61": 0.71, "Nb64": 0.68, "Nb65": 0.41}, "dipole_e_Å": 0.4}, {"state": "the path's start", "is": "a minimum", "energy_eV": 0.0, "lengths_Å": {"Nb65–F67": 4.54, "Nb60–F67": 2.2, "Nb61–F67": 3.84, "Nb64–F67": 4.49}}, {"state": "saddle 1", "is": "a saddle", "energy_eV": 0.46, "lengths_Å": {"Nb65–F67": 5.68, "Nb60–F67": 2.13, "Nb61–F67": 2.99, "Nb64–F67": 3.82}, "angles_deg": {"Nb60–F67–Nb65": 86, "Nb61–F67–Nb65": 44, "Nb64–F67–Nb65": 37}, "imaginary_wavenumber_per_cm": 106, "bonded_neighbours_Å": {"Nb60": "F67 2.13, F69 2.21, 10 Nb at 2.82 to 3.33", "Nb61": "10 Nb at 2.77 to 3.36", "Nb64": "F68 2.22, 11 Nb at 2.74 to 3.47", "Nb65": "O66 2.01, Nb49 2.43, Nb52 2.62, Nb53 3.01, Nb64 3.47", "F67": "Nb60 2.13, Nb57 2.14"}, "bader_charges_e": {"Nb60": 0.53, "Nb61": -0.06, "Nb64": 0.27, "Nb65": 0.42, "F67": -0.78}, "work_function_eV": 4.12, "dipole_e_Å": 0.4, "other_bonds_since_the_reactants": "Nb54–Nb65 and Nb56–F67 parted"}, {"state": "intermediate 1", "is": "a minimum", "energy_eV": 0.25, "lengths_Å": {"Nb65–F67": 4.93, "Nb60–F67": 2.21, "Nb61–F67": 2.23, "Nb64–F67": 3.28}, "other_bonds_since_the_reactants": "Nb64–Nb65 formed, and Nb54–Nb65 and Nb56–F67 parted"}, {"state": "saddle 2", "is": "a saddle", "energy_eV": 0.3, "lengths_Å": {"Nb65–F67": 4.57, "Nb60–F67": 2.18, "Nb61–F67": 2.18, "Nb64–F67": 2.83}, "angles_deg": {"Nb60–F67–Nb65": 121, "Nb61–F67–Nb65": 65, "Nb64–F67–Nb65": 49}, "imaginary_wavenumber_per_cm": 119, "bonded_neighbours_Å": {"Nb60": "F67 2.18, F69 2.23, 10 Nb at 2.80 to 3.32", "Nb61": "F67 2.18, 10 Nb at 2.78 to 3.38", "Nb64": "F68 2.21, 11 Nb at 2.71 to 3.46", "Nb65": "O66 2.00, Nb49 2.43, Nb52 2.64, Nb53 3.00, Nb64 3.46", "F67": "Nb60 2.18, Nb61 2.18"}, "bader_charges_e": {"Nb60": 0.46, "Nb61": 0.15, "Nb64": 0.35, "Nb65": 0.42, "F67": -0.79}, "moments_muB": {"cell": 0.2, "Nb60": 0.0, "Nb61": -0.01, "Nb64": 0.01, "Nb65": 0.26, "F67": 0.0}, "work_function_eV": 4.09, "dipole_e_Å": 0.43, "other_bonds_since_the_reactants": "Nb54–Nb65, Nb56–F67 and Nb57–F67 parted"}, {"state": "intermediate 2", "is": "a minimum", "energy_eV": 0.08, "lengths_Å": {"Nb65–F67": 4.64, "Nb60–F67": 2.27, "Nb61–F67": 2.24, "Nb64–F67": 2.21}, "other_bonds_since_the_reactants": "Nb56–F67 and Nb57–F67 parted"}, {"state": "saddle 3", "is": "a saddle", "energy_eV": 0.47, "lengths_Å": {"Nb65–F67": 2.99, "Nb60–F67": 3.2, "Nb61–F67": 2.18, "Nb64–F67": 2.18}, "angles_deg": {"Nb60–F67–Nb65": 143, "Nb61–F67–Nb65": 98, "Nb64–F67–Nb65": 78}, "imaginary_wavenumber_per_cm": 122, "bonded_neighbours_Å": {"Nb60": "F69 2.21, 10 Nb at 2.72 to 3.33", "Nb61": "F67 2.18, 10 Nb at 2.84 to 3.39", "Nb64": "F67 2.18, F68 2.23, 11 Nb at 2.71 to 3.36", "Nb65": "O66 2.01, Nb49 2.45, Nb52 2.56, Nb53 3.09, Nb64 3.30", "F67": "Nb61 2.18, Nb64 2.18"}, "bader_charges_e": {"Nb60": 0.22, "Nb61": 0.21, "Nb64": 0.56, "Nb65": 0.56, "F67": -0.8}, "work_function_eV": 4.15, "dipole_e_Å": 0.38, "other_bonds_since_the_reactants": "Nb54–Nb65, Nb56–F67 and Nb57–F67 parted"}, {"state": "the path's end", "is": "a minimum", "energy_eV": 0.03, "lengths_Å": {"Nb65–F67": 2.03, "Nb60–F67": 4.12, "Nb61–F67": 3.45, "Nb64–F67": 2.24}, "bonded_neighbours_Å": {"Nb60": "F69 2.21, 10 Nb at 2.76 to 3.29", "Nb61": "10 Nb at 2.76 to 3.39", "Nb64": "F68 2.24, F67 2.24, 11 Nb at 2.75 to 3.47", "Nb65": "F67 2.03, O66 2.03, Nb52 2.55, Nb49 2.55, Nb64 3.09, Nb53 3.22", "F67": "Nb65 2.03, Nb64 2.24"}, "bader_charges_e": {"Nb60": 0.19, "Nb61": -0.08, "Nb64": 0.54, "Nb65": 0.86, "F67": -0.76}, "work_function_eV": 4.28, "dipole_e_Å": 0.3, "other_bonds_since_the_reactants": "Nb64–Nb65 formed, and Nb53–Nb65, Nb54–Nb65, Nb56–F67 and Nb57–F67 parted"}, {"state": "the surface after the step", "is": "a minimum", "bonded_neighbours_Å": {"Nb60": "10 Nb at 2.74 to 3.30", "Nb61": "F69 2.30, 10 Nb at 2.77 to 3.30", "Nb64": "F69 2.22, 10 Nb at 2.77 to 3.36"}, "bader_charges_e": {"Nb60": -0.1, "Nb61": 0.11, "Nb64": 0.17}, "work_function_eV": 4.5, "dipole_e_Å": 0.14}, {"state": "the leaving gas", "is": "a molecule of NbOF", "lengths_Å": {"Nb65–F67": 1.89}, "bonded_neighbours_Å": {"Nb65": "O66 1.69, F67 1.89", "F67": "Nb65 1.89"}, "bader_charges_e": {"Nb65": 1.6, "F67": -0.69}, "moments_muB": {"molecule": 2.0, "Nb65": 2.0}, "homo_lumo_gap_eV": {"r²SCAN+rVV10": 1.49}}]}, "structures": {"about": "Positions in Å of the reacting groups and the atoms that hold them, with the vacuum along +z. The minima and saddles are r²SCAN+rVV10's. The slab is periodic in its plane, so two bonded atoms may be printed a cell apart.", "the path's start": "Nb49 3.58 5.44 12.77; Nb52 4.69 2.82 12.94; Nb53 6.57 5.46 12.87; Nb54 5.67 8.04 12.96; Nb56 7.54 2.74 12.99; Nb57 9.53 5.34 13.01; Nb60 -0.89 2.67 12.98; Nb61 0.75 5.41 12.91; Nb64 1.86 2.69 13.02; Nb65 4.82 5.13 14.82; O66 6.15 3.75 14.25; F67 -2.33 3.63 14.36", "saddle 1": "Nb49 3.67 5.49 12.77; Nb52 4.66 2.70 12.85; Nb53 6.54 5.36 12.95; Nb54 5.71 8.08 12.96; Nb56 7.53 2.67 12.96; Nb57 9.46 5.42 12.95; Nb60 -0.98 2.68 13.02; Nb61 0.88 5.44 12.92; Nb64 1.93 2.73 13.04; Nb65 4.39 4.41 14.82; O66 6.15 3.64 14.24; F67 -1.28 4.15 14.53", "saddle 2": "Nb49 3.66 5.49 12.77; Nb52 4.66 2.70 12.86; Nb53 6.55 5.35 12.95; Nb54 5.72 8.07 12.95; Nb56 7.58 2.70 12.99; Nb57 9.43 5.38 12.90; Nb60 -1.03 2.69 12.97; Nb61 0.85 5.44 12.97; Nb64 1.96 2.73 13.06; Nb65 4.40 4.43 14.84; O66 6.14 3.64 14.25; F67 -0.13 4.09 14.39", "saddle 3": "Nb49 3.72 5.52 12.71; Nb52 4.66 2.69 12.85; Nb53 6.54 5.36 12.97; Nb54 5.72 8.07 12.96; Nb56 7.56 2.71 13.01; Nb57 9.44 5.38 12.88; Nb60 -1.08 2.71 12.95; Nb61 0.89 5.40 13.03; Nb64 1.95 2.72 13.04; Nb65 4.25 4.33 14.78; O66 6.09 3.69 14.27; F67 1.28 4.01 14.66", "the path's end": "Nb49 3.69 5.53 12.74; Nb52 4.67 2.69 12.79; Nb53 6.52 5.34 12.99; Nb54 5.74 8.07 12.94; Nb56 7.56 2.71 13.01; Nb57 9.43 5.36 12.88; Nb60 -1.00 2.72 12.95; Nb61 0.83 5.44 12.91; Nb64 1.95 2.76 13.17; Nb65 4.17 4.14 14.82; O66 6.07 3.66 14.26; F67 2.33 3.43 15.28"}, "run_times": ["search for an adatom's site with the learned potential PET-MAD and D3(BJ), 2 runs (70 atoms): 445 to 461 s each on 16 vCPUs (AMD EPYC).", "r²SCAN+rVV10 relaxation, with the learned potential PET-MAD choosing the steps, 7 runs (67 to 70 atoms): 230 to 474 s each on 16 vCPUs (AMD EPYC, AMD EPYC 9755).", "r²SCAN+rVV10 single point, with a search for lower electronic states, 7 runs (67 to 70 atoms): 1,005 to 1,925 s each on 16 vCPUs (AMD EPYC, AMD EPYC 9755, Intel Xeon).", "r²SCAN+rVV10 relaxations of a molecule in the DFT code, from several shapes and spins (3 atoms): 959 s on 8 vCPUs (AMD EPYC).", "starts for a second search with the learned potential PET-MAD and D3(BJ), 2 runs (70 atoms): 159 to 270 s each on 8 vCPUs (AMD EPYC, Intel Xeon).", "searches for saddles and their ends with a learned potential, and not DFT, 7 runs (70 atoms): 16 to 92 s each on one shared H100.", "single points on a second search's paths with the learned potential PET-MAD and D3(BJ), 2 runs (70 atoms): 40 to 92 s each on 4 vCPUs (AMD EPYC, Intel Xeon).", "search for the step's paths with the learned potential PET-MAD and D3(BJ), 2 runs (70 atoms): 520 to 807 s each on 16 vCPUs (AMD EPYC).", "r²SCAN+rVV10 relaxation, with the learned potential PET-MAD choosing the steps, 6 runs (67 to 70 atoms): 591 to 1,262 s each on 32 vCPUs (AMD EPYC, AMD EPYC 9755).", "r²SCAN+rVV10 single point, with a search for lower electronic states, 16 runs (67 to 70 atoms): 298 to 2,928 s each on 32 vCPUs (AMD EPYC, AMD EPYC 9755, Intel Xeon, Intel Xeon 6975P-C).", "r²SCAN+rVV10 search for saddles and their ends in the DFT code, with the learned potential PET-MAD choosing the steps, 2 runs (70 atoms): 5,698 to 18,154 s each on 32 vCPUs (AMD EPYC, AMD EPYC 9755).", "relaxations with the learned potential PET-MAD and D3(BJ) (67 atoms): 256 s on 8 vCPUs (AMD EPYC).", "r²SCAN+rVV10 relaxation of a molecule in the DFT code, with the learned potential PET-MAD choosing the steps, 2 runs (3 atoms): 108 to 130 s each on 8 vCPUs (AMD EPYC, Intel Xeon).", "r²SCAN+rVV10 single point of a molecule in the DFT code, with a search for lower electronic states, 3 runs (3 atoms): 72 to 99 s each on 8 vCPUs (AMD EPYC, Intel Xeon).", "rev-vdW-DF2 single point of a molecule in the DFT code, with a search for lower electronic states (3 atoms): 53 s on 8 vCPUs (AMD EPYC).", "RPBE single point of a molecule in the DFT code, with a search for lower electronic states (3 atoms): 31 s on 8 vCPUs (AMD EPYC).", "rev-vdW-DF2 single point, with a search for lower electronic states, 2 runs (70 atoms): 531 to 563 s each on 16 vCPUs (AMD EPYC 9755, Intel Xeon 6975P-C).", "RPBE single point, with a search for lower electronic states, 2 runs (70 atoms): 631 to 640 s each on 16 vCPUs (AMD EPYC 9755, Intel Xeon 6975P-C).", "rev-vdW-DF2 single points on 3 structures in the DFT code, with a search for lower electronic states (70 atoms): 1,316 s on 16 vCPUs (AMD EPYC).", "RPBE single points on 3 structures in the DFT code, with a search for lower electronic states (70 atoms): 1,263 s on 16 vCPUs (AMD EPYC).", "r²SCAN+rVV10 single points on 3 structures in the DFT code, with a search for lower electronic states (70 atoms): 3,827 s on 32 vCPUs (AMD EPYC).", "r²SCAN+rVV10 force constants by finite differences in the DFT code, 7 runs (67 to 70 atoms): 1,017 to 3,215 s each on 16 vCPUs (AMD EPYC, AMD EPYC 9755, Intel Xeon 6975P-C).", "r²SCAN+rVV10 force constants by finite differences in the DFT code (3 atoms): 166 s on 8 vCPUs (AMD EPYC).", "search for paths from an adatom's other sides with the learned potential PET-MAD and D3(BJ) (70 atoms): 1,128 s on 16 vCPUs (AMD EPYC).", "relaxations with a learned potential, and not DFT (70 atoms): 1 s on one shared H100.", "r²SCAN+rVV10 rough relaxation of a proposed saddle across its mode in the DFT code, with the learned potential PET-MAD choosing the steps, 4 runs (70 atoms): 672 to 1,201 s each on 32 vCPUs (AMD EPYC 9755).", "r²SCAN+rVV10 rough relaxation of a proposed minimum in the DFT code, with the learned potential PET-MAD choosing the steps, 3 runs (70 atoms): 971 to 1,222 s each on 32 vCPUs (AMD EPYC 9755).", "rev-vdW-DF2 single points on 5 structures in the DFT code, with a search for lower electronic states (70 atoms): 1,468 s on 32 vCPUs (Intel Xeon 6975P-C).", "RPBE single points on 5 structures in the DFT code, with a search for lower electronic states (70 atoms): 1,502 s on 32 vCPUs (AMD EPYC 9755).", "r²SCAN+rVV10 single points on 5 structures in the DFT code, with a search for lower electronic states (70 atoms): 4,854 s on 60 vCPUs (AMD EPYC)."]}